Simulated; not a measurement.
{"material": "P4₂/mnm Ti₂N(110) on P4/mmm TaRu(101)", "family": "joints between two conductors", "design": {"substrate": "TaRu", "film": "Ti2N", "fit": 1}, "method": "One abrupt interface between two stoichiometric slabs in vacuum, at 0 K, with the film strained to the substrate. Indices are on the axes of each space group's standard setting. Each crystal was relaxed beforehand in r²SCAN+rVV10 in VASP. The learned potential PET-MAD ranked its faces and endings, and with D3 chose the arrangement, and but for magnetic metals and some other magnets set the film's thinning and inner displacements and each slab's far face, which DFT holds as they are. r²SCAN+rVV10 in our DFT code (PAW, 480 eV, dipole correction) relaxed up to 6 Å on each side of the interface, and the same atoms of each slab alone, for up to three pairs of endings. The values are those of the pair with the highest work of separation less the cost of its two cuts, which is the potential's less what the bare slabs gain in DFT.", "check_against_measurements": {"summary": "The works were compared with published values for 30 pairs. The 6 pairs of solid elements, whose values rest on estimated surface energies, were 0.27 J/m² off (root mean square), but the 24 of a metal on a carbide, nitride or boride, mostly measured as liquid drops and then raised by 28% (the median by which the solid metals' calculated surface energies exceed their liquids' measured surface tensions), were 1.3 J/m² too high on average, and their differences hardly beat predicting none (1.15 against 1.26 J/m²). The work functions of 41 faces, nearly all of elements, were 0.31 eV off, and 0.11 eV too low on average. Works between other compounds, and the distance, are unchecked. About a fifth of the library was added after this comparison: most of its magnets, ordered alloys and semimetals, every crystal of over 24 atoms, and those with Pr, Nd or a noble gas.", "properties": {"work of separation": {"bar": "missed, with an error in a change of 1.18 J/m², against a bar of 0.45 and 1.44 for predicting no change", "least_change_taken_as_resolved": "1.45 J/m²"}, "contact potential": {"bar": "missed, with an error in a change of 0.41 eV, against a bar of 0.30 and 0.82 for predicting no change", "least_change_taken_as_resolved": "0.45 eV"}}}, "warnings": ["Nothing tests how far the two crystals would react in time, or whether this interface could be grown. Other faces, endings or oxygen contents can give very different values."], "substrate": {"formula": "TaRu", "space_group": "P4/mmm", "lattice_lengths_A": [3.042, 3.042, 3.378], "face": "(101)", "cells_in_the_ending": 1, "outer_planes_before_relaxing": "TaRu, TaRu at 2.3 Å", "on_the_relaxed_bare_face": "each element's outermost atom lies at a depth of 0.0 Å for Ta and 0.2 Å for Ru", "bare_work_function_eV": 4.67}, "film": {"formula": "Ti2N", "space_group": "P4_2/mnm", "lattice_lengths_A": [4.933, 4.933, 3.024], "face": "(110)", "cells_in_the_ending": 1, "outer_planes_before_relaxing": "Ti, Ti at 0.7 Å, Ti₂N₂ at 2.1 Å", "on_the_relaxed_bare_face": "each element's outermost atom lies at a depth of 0.0 Å for Ti and 1.8 Å for N", "note": "The lattice lengths are the unstrained crystal's, and the bare levels the strained film's.", "bare_work_function_eV": 3.45}, "fit": "2 cells of Ti₂N(110) on 3 of TaRu(101), with [001] along [010], in 41.5 Å² and 84 atoms; the film is strained by +0.6% and −2.3% in the plane and +0.4% along its normal", "values": {"work_of_separation_J_per_m2": 4.12, "shortest_distance_across_A": 2.37, "contact_potential_eV": -1.22}, "standard_errors": {}, "definitions": {"work_of_separation_J_per_m2": "The energy to part the interface into two relaxed slabs, with the film still strained.", "shortest_distance_across_A": "The shortest distance between an atom of the substrate and one of the film.", "contact_potential_eV": "The film's work function less the substrate's, on the bare faces that join."}, "search": ["the learned potential PET-MAD, with D3's dispersion, relaxed 30 placings of 3 pairs of endings, and has a work of separation of 4.95 J/m² for this one", "TaRu ends, before relaxing and in one cell of its face, in TaRu, TaRu at 2.3 Å", "Ti₂N ends, before relaxing and in one cell of its face, in Ti, Ti at 0.7 Å, Ti₂N₂ at 2.1 Å"], "other_endings": ["in the same DFT with Ti₂N ending in Ti, Ti₂N₂ at 1.4 Å, Ti at 2.8 Å, which ranks 0.18 J/m² behind: contact potential −0.99 eV and work of separation 4.00 J/m², with a bare work function of 3.68 eV for Ti₂N and N–Ta nearest across (its joined cell's furthest atom, of Ta, moved 0.70 Å)", "in the same DFT with Ti₂N ending in Ti₂N₂, Ti at 1.4 Å, Ti at 2.1 Å, which ranks 0.57 J/m² behind: contact potential −1.66 eV and work of separation 3.57 J/m², with a bare work function of 3.01 eV for Ti₂N and N–Ta nearest across (its joined cell's furthest atom, of Ta, moved 1.04 Å)"], "bonding": "shortest distance across 2.37 Å (Ti–Ru, the film's atom first); contacts within 1.17 times their covalent radii and 0.7 Å of both atoms' shortest: Ti–Ru 7.2 per nm² at 2.37–2.48 Å, Ti–Ta 16.9 per nm² at 2.91–3.51 Å", "structure": {"cell_A": [[3.042, 0.0, 0.0], [0.0, 13.638, 0.0], [0.0, 0.0, 40.32]], "symbols": "Ta Ru Ta Ru Ta Ru Ta Ru Ta Ru Ta Ru Ta Ru Ta Ru Ta Ru Ta Ru Ta Ru Ta Ru Ta Ru Ta Ru Ta Ru Ta Ru Ta Ru Ta Ru Ti Ti N N Ti Ti Ti Ti N N Ti Ti Ti Ti N N Ti Ti Ti Ti N N Ti Ti Ti Ti N N Ti Ti Ti Ti N N Ti Ti Ti Ti N N Ti Ti Ti Ti N N Ti Ti", "substrate_atoms": 36, "positions_from_the_learned_potential_A": [[0.0, 3.04, 7.27], [1.52, 0.77, 7.48], [0.0, 0.76, 9.52], [1.52, 3.04, 9.53], [0.0, 2.99, 11.8], [1.52, 0.71, 11.8], [0.0, 0.69, 14.05], [1.52, 2.95, 14.08], [0.01, 2.94, 16.31], [1.52, 0.69, 16.33], [0.0, 0.78, 18.93], [1.53, 2.94, 18.38], [0.0, 7.58, 7.27], [1.52, 5.32, 7.48], [0.0, 5.31, 9.52], [1.52, 7.59, 9.53], [0.0, 7.53, 11.8], [1.52, 5.26, 11.8], [0.0, 5.21, 14.05], [1.52, 7.48, 14.04], [0.0, 7.46, 16.26], [1.53, 5.2, 16.34], [0.0, 5.1, 18.92], [1.53, 7.49, 18.28], [0.0, 12.13, 7.27], [1.52, 9.86, 7.48], [0.0, 9.86, 9.52], [1.52, 12.13, 9.53], [0.0, 12.08, 11.8], [1.52, 9.8, 11.8], [0.0, 9.77, 14.01], [1.52, 12.06, 14.03], [0.0, 12.07, 16.25], [1.52, 9.76, 16.23], [0.0, 9.77, 18.61], [1.53, 12.03, 18.26], [3.04, 4.31, 32.83], [3.04, 8.35, 32.83], [1.52, 9.74, 33.05], [3.04, 6.33, 32.82], [1.52, 6.33, 31.53], [1.52, 9.74, 30.88], [3.04, 7.72, 29.44], [3.04, 4.95, 29.44], [1.52, 6.34, 29.46], [3.04, 9.74, 29.44], [1.52, 9.75, 28.04], [1.52, 6.34, 27.4], [3.04, 4.31, 25.97], [3.04, 8.37, 25.97], [1.52, 9.75, 25.97], [3.04, 6.34, 25.97], [1.52, 6.28, 24.58], [1.52, 9.75, 23.95], [3.04, 7.75, 22.72], [3.04, 4.99, 22.35], [1.52, 6.36, 22.55], [3.04, 9.74, 22.5], [1.52, 9.74, 21.1], [1.52, 6.84, 20.6], [3.04, 11.13, 32.83], [3.04, 1.53, 32.83], [1.52, 2.92, 33.05], [3.04, 13.15, 32.82], [1.52, 13.15, 31.53], [1.52, 2.92, 30.88], [3.04, 0.9, 29.44], [3.04, 11.76, 29.44], [1.52, 13.15, 29.46], [3.04, 2.92, 29.44], [1.52, 2.93, 28.04], [1.52, 13.16, 27.4], [3.04, 11.13, 25.97], [3.04, 1.55, 25.97], [1.52, 2.93, 25.97], [3.04, 13.16, 25.97], [1.52, 13.22, 24.58], [1.52, 2.93, 23.81], [3.04, 0.86, 22.34], [0.0, 11.74, 22.71], [1.52, 13.14, 22.54], [3.04, 2.93, 22.32], [1.52, 2.93, 20.88], [1.52, 12.64, 20.59]], "relaxed_positions_A": [[0.0, 3.04, 7.27], [1.52, 0.77, 7.48], [0.0, 0.76, 9.52], [1.52, 3.04, 9.53], [0.0, 2.99, 11.8], [1.52, 0.71, 11.8], [-0.0, 0.27, 14.03], [1.52, 2.47, 14.21], [-0.0, 2.52, 16.34], [1.52, 0.22, 16.38], [-0.0, 0.34, 18.78], [1.52, 2.51, 18.49], [0.0, 7.58, 7.27], [1.52, 5.32, 7.48], [0.0, 5.31, 9.52], [1.52, 7.59, 9.53], [0.0, 7.53, 11.8], [1.52, 5.26, 11.8], [-0.0, 4.78, 14.02], [1.52, 7.02, 14.15], [-0.0, 7.0, 16.26], [1.52, 4.74, 16.37], [-0.0, 4.71, 18.89], [1.52, 7.06, 18.32], [0.0, 12.13, 7.27], [1.52, 9.86, 7.48], [0.0, 9.86, 9.52], [1.52, 12.13, 9.53], [0.0, 12.08, 11.8], [1.52, 9.8, 11.8], [-0.0, 9.37, 14.0], [1.52, 11.59, 14.19], [-0.0, 11.6, 16.33], [1.52, 9.3, 16.28], [-0.0, 9.27, 18.65], [1.52, 11.57, 18.41], [3.04, 4.09, 32.95], [3.04, 8.12, 32.95], [1.52, 9.52, 33.18], [3.04, 6.11, 32.95], [1.52, 6.11, 31.66], [1.52, 9.52, 31.01], [3.04, 7.5, 29.57], [3.04, 4.72, 29.57], [1.52, 6.11, 29.59], [3.04, 9.52, 29.57], [1.52, 9.52, 28.17], [1.52, 6.11, 27.53], [3.04, 4.08, 26.1], [3.04, 8.14, 26.1], [1.52, 9.52, 26.1], [3.04, 6.11, 26.1], [1.52, 6.06, 24.68], [1.52, 9.51, 24.08], [3.04, 7.53, 22.78], [3.04, 4.77, 22.4], [1.52, 6.12, 22.63], [3.04, 9.53, 22.62], [1.52, 9.55, 21.22], [1.52, 6.59, 20.64], [3.04, 10.91, 32.95], [3.04, 1.31, 32.95], [1.52, 2.7, 33.18], [3.04, 12.92, 32.95], [1.52, 12.93, 31.66], [1.52, 2.7, 31.01], [3.04, 0.68, 29.57], [3.04, 11.54, 29.57], [1.52, 12.93, 29.59], [3.04, 2.7, 29.57], [1.52, 2.7, 28.17], [1.52, 12.93, 27.53], [3.04, 10.9, 26.1], [3.04, 1.32, 26.1], [1.52, 2.7, 26.1], [3.04, 12.93, 26.1], [1.52, 13.0, 24.69], [1.52, 2.71, 23.92], [3.04, 0.64, 22.5], [-0.0, 11.53, 22.83], [1.52, 12.92, 22.65], [3.04, 2.69, 22.43], [1.52, 2.7, 20.96], [1.52, 12.4, 20.69]], "largest_force_eV_per_A": 0.068}, "run_times": ["structure search with the learned potential PET-MAD and D3 (84 atoms): 160 s on 16 vCPUs (AMD EPYC).", "r²SCAN+rVV10 relaxation of a slab in our DFT code, 7 runs (36 to 84 atoms): 64 to 874 s each on 16 vCPUs (AMD EPYC, Intel Xeon).", "r²SCAN+rVV10 single point of a slab in our DFT code, 7 runs (36 to 84 atoms): 32 to 381 s each on 16 vCPUs (AMD EPYC, Intel Xeon)."]}